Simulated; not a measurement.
{"formula": "LaTiNbIr2", "space_group": "I-4m2", "property": "Mössbauer parameters", "of": {"nucleus": "193Ir"}, "method": {"name": "r²SCAN", "program": "dft", "known_error": "These runs use's own PAW data, which differ from the ground state's."}, "notes": ["Spin–orbit coupling is left out, which can move the gradients at and beside Ir. In our tests it moved some heavy elements' by next to nothing, and Bi's in Bi₂Se₃ by over half."], "values": {"sites": {"Ir": {"isomer_shift_mm_per_s": 2.78, "quadrupole_splitting_mm_per_s": -3.9, "Vzz_1e21_V_per_m2": -25.2, "asymmetry": 0.15, "Vzz_axis": "along c (towards a neighbouring Ir)"}}}, "structure": {"cell": {"a": 4.409, "c": 10.61}, "sites": [["La", "2a", 0, 0, 0], ["Ti", "2c", 0, 0.5, 0.25], ["Nb", "2d", 0, 0.5, 0.75], ["Ir", "4e", 0, 0, 0.3742]], "relaxed_in": "r²SCAN", "starting_structure": "a calculated one from the Alexandria database"}, "ground_state": {"method": "r²SCAN", "program": "dft", "energy_above_hull_meV_per_atom": 0, "magnetic_order": "none"}, "notes_on_the_results": {"notes": ["The parameters are for atoms at rest. Velocities are for the γ ray of 73 keV. The splitting has the sign of eQVzz, for the ground level's tabulated quadrupole moment Q of +751 mb (Stone, IAEA, INDC(NDS)-0833, 2021).", "By Löwdin's projections in the DFT code, Ir's d orbitals hold 7.94 electrons, and dxy + dx²−y² − (dxz + dyz)/2 − dz² is −0.01, with z along the axis of Vzz. These counts move charge from anions to cations, so they compare only between sites with like neighbours, and to about 0.03 electron. A positive imbalance makes Vzz more positive, but uneven p orbitals, which aren't counted, often outweigh it.", "The isomer shift is against Ir metal, from the density at the nucleus by a straight line that is fitted to the measured shifts of 7 sites. So few sites make the known error itself unsure, and five of them are complex ions, which we calculated in salts of our own choice."]}, "run_times": {"this_property": ["r²SCAN single point with electric field gradients (5 atoms, 4,000 k-points): 46 s on 4 vCPUs (Intel Xeon).", "r²SCAN single point with electric field gradients on a coarser k-mesh as a check (5 atoms, 1,944 k-points): 53 s on 4 vCPUs (Intel Xeon).", "r²SCAN single point (5 atoms, 864 k-points): 25 s on 4 vCPUs (AMD EPYC).", "Together these used 8.3 vCPU-minutes."]}}